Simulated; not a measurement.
{"formula": "Mg2OSe", "space_group": "Pmmn", "property": "large polarons", "method": {"name": "r²SCAN, by Fröhlich's model and Feynman's solution of it, from the band masses, the Born charges and the vibrations at Γ", "program": "dft", "known_error": "In our tests on six simple semiconductors and halides, the electrons' coupling lay within 20% of the value that follows from measurements in five (listed by Devreese, arXiv:cond-mat/0004497) and was half of it in CuCl (whose measured phonon we took from memory), and holes, edges of d or f bands and compounds of Pb, Bi or Po weren't tested."}, "notes": ["Spin–orbit coupling is left out. Where an edge is made of the levels of Se, other than s levels, it can change that carrier's mass severalfold, and the other values change with the mass.", "Masses are in electron masses, at the polar phonons' energy from each band edge, and α is the Fröhlich coupling. The model leaves out short-range forces, which can trap a carrier whatever its α.", "Here k is in the reciprocal vectors of the cell that is given.", "The remaining notes are on the crystal's structure and ground state.", "The gap in r²SCAN is typically 20 to 30% too narrow, by our tests."], "values": {"electron_frohlich_coupling": 1.21, "electron_polaron_binding_meV": 63, "electron_polaron_mass_m_e": 0.33, "hole_frohlich_coupling": 3.0, "hole_polaron_binding_meV": 160, "hole_polaron_mass_m_e": 2.2, "mean_longitudinal_polar_phonon_meV": 51}, "structure": {"origin_choice": 2, "cell": {"a": 3.684, "b": 4.047, "c": 8.092}, "sites": [["Mg", "2a", 0.25, 0.25, 0.1697], ["Mg", "2b", 0.25, 0.75, 0.4538], ["O", "2a", 0.25, 0.25, 0.4237], ["Se", "2a", 0.25, 0.25, 0.8339]], "relaxed_in": "r²SCAN", "starting_structure": "a calculated one from the Alexandria database"}, "ground_state": {"method": "r²SCAN", "program": "dft", "energy_above_hull_meV_per_atom": 71, "magnetic_order": "none"}, "notes_on_the_results": {"notes": ["ε∞ is 4.68 and ε₀ is 14.1, and 1/ε∞ − 1/ε₀, as a mean over directions, is 0.143. The longitudinal polar modes that screen most lie between 28 and 75 meV.", "Electrons, at Γ: the conductivity mass is 0.26, and α uses ⟨√m⟩² = 0.26. Summed over the polar modes, α is 1.21, and with a mean phonon of 51 meV the length √(ħ/2mω) is 17.1 Å. The polaron is bound by 62.6 meV, and its mass is 0.33.", "Holes, at the zone-boundary point k = (0, 0, 0.5): the conductivity mass is 0.66, and α uses ⟨√m⟩² = 1.6. Summed over the polar modes, α is 3.00, and with a mean phonon of 51 meV the length √(ħ/2mω) is 6.9 Å. The polaron is bound by 160 meV, and its mass is 2.2. With the band's anisotropy, the coupling adds to the polaron's mass, to first order, as α = 5.47 would in a round band. By direction and band, the masses run from about 0.24 to 14 or more, so one mass stands for them only roughly. At Γ the valence bands are within 0.05 eV of this edge, which a parabola with that conductivity mass wouldn't be, so the holes' values are rough.", "Each band within 0.12 eV of an edge is calculated out to 0.4 Å⁻¹ from it, and interpolated smoothly between the calculated directions. The conductivity mass is from the carriers' mean squared speed in those bands, by Boltzmann's weights. Their kT is set to two fifths of the phonons' energy, so that a parabolic band's current would be carried at that energy.", "For the coupling and the range of masses, a band is taken as a parabola in each direction, which understates α and the polaron's mass where it flattens further out. Where it doesn't reach the phonons' energy, the parabola is fitted where it comes nearest to that, and is rough. In the coupling, a split-off band counts by its Boltzmann factor at 300 K, or is left out if it's over 0.04 eV away and flat in some direction. A polaron's mass is the conductivity mass times the factor that Feynman's whole solution gives for the ellipsoid that best fits its band."]}, "run_times": {"this_property": ["r²SCAN DFPT Γ-point phonons, permittivity and Born charges with their ground state (8 atoms, 72 k-points, 500-point k-mesh for the density and further k-points of its own for the field's response): 26 s on 16 vCPUs (AMD EPYC).", "r²SCAN single point with band energies, 3 runs (8 atoms, 72 k-points): from 9 s (bands at 56 k-points) to 34 s (bands at 169 k-points) on 4 vCPUs, summing to 53 s.", "Together these used 10 vCPU-minutes."]}}